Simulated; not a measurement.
{"formula": "La2MgNiO6", "space_group": "R-3", "property": "point defect", "of": {"defect": "N on O's site"}, "method": {"name": "HSE06 supercell at one k-point, with the atoms held where r²SCAN left them after a search in PBEsol, and corrected for its size", "program": "VASP 6.6.1, with our DFT code for the band gap and the permittivities, and pydefect 0.10.1 for the correction"}, "notes": ["Charges from +3 to −1 were calculated, in a supercell of 80 atoms whose images lie 10.8 Å apart. There, at one mean-value k-point, away from Γ, VASP relaxed 17 defect structures with PBEsol, and then, with r²SCAN, the best at each charge that the defect held. A relaxation stops, often at its first step in the second functional, once it is predicted to gain under 4 meV more in the first or 8 meV in the second, and that gain is counted. One that runs out of steps may have up to 50 meV left. The size correction (after Kumagai and Oba) uses a static permittivity of 22 to 27 by axis.", "VASP then ran HSE06 on six of the defect's structures and on the perfect cell, with the atoms held. Those are the states that were stable in r²SCAN or might become so, and the hybrid hasn't tested any other charge. The valence-band top is the perfect cell's highest level, moved by r²SCAN's step from its k-point to the true top, and the gap of 2.7 eV is HSE06's by our DFT code.", "Only the nearest neighbours are listed, so longer bonds may be left out. The host's Ni may turn high-spin beside a defect, which wasn't sought, so lower states may have been missed.", "In such a compound of Ni, HSE06's gap may be too wide as well as too narrow, and the levels' depths err with it.", "The remaining notes are on the crystal's structure and ground state.", "The gap in r²SCAN is typically 20 to 30% too narrow, by our tests."], "caution": "Some of these results are doubtful; see the notes after them.", "structure": {"cell": {"a": 5.474, "c": 13.174}, "sites": [["La", "6c", 0, 0, 0.2508], ["Mg", "3a", 0, 0, 0], ["Ni", "3b", 0, 0, 0.5], ["O", "18f", 0.0152, 0.4572, 0.2475]], "relaxed_in": "r²SCAN", "starting_structure": "a calculated one from the Materials Project"}, "values": {"host_band_gap_eV": 2.67, "stable_charges": [2, 1, 0, -1], "transition_levels": [{"charges": "+2/+1", "above_valence_band_eV": 1.27, "below_conduction_band_eV": 1.4}, {"charges": "+1/0", "above_valence_band_eV": 1.61, "below_conduction_band_eV": 1.07}, {"charges": "0/-1", "above_valence_band_eV": 1.92, "below_conduction_band_eV": 0.76}]}, "ground_state": {"method": "r²SCAN", "program": "our DFT code", "energy_above_hull_meV_per_atom": 0, "magnetic_order": "none"}, "notes_on_the_results": {"notes": ["As the Fermi level rises through the gap, the defect's charge goes from +2 to +1, then 0, then −1. (+2/+1) lies 1.27 eV above the valence-band top and 1.40 eV below the conduction-band bottom. (+1/0) lies 1.61 eV above the valence-band top and 1.07 eV below the conduction-band bottom. (0/−1) lies 1.92 eV above the valence-band top and 0.76 eV below the conduction-band bottom.", "Counting from the valence-band top, the study from r²SCAN's energies, in the same gap, has (+3/+2) at 0.04 eV; (+2/+1) at 1.28 eV; (+1/0) at 1.28 eV; (0/−1) at 1.93 eV.", "At a charge of −1, it has 1 Ni at 1.86 Å, 1 Mg at 2.04 Å and 3 La at 2.42 to 2.67 Å, where O had 1 Ni at 1.87 Å, 1 Mg at 2.02 Å and 3 La at 2.46 to 2.74 Å. At a charge of 0, with one unpaired electron and 64% of the atoms' spin on one N, it has 1 Ni at 1.82 Å, 1 Mg at 2.11 Å and 3 La at 2.53 to 2.74 Å, where O had 1 Ni at 1.87 Å, 1 Mg at 2.02 Å and 3 La at 2.46 to 2.74 Å. At a charge of +1, it has 1 O at 1.44 Å, 1 Ni at 1.85 Å, 1 Mg at 2.19 Å and 1 La at 2.57 Å, where O had 1 Ni at 1.87 Å, 1 Mg at 2.02 Å and 3 La at 2.46 to 2.74 Å (of which 2 La are now 2.97 to 3.17 Å away), and lies 0.6 Å off the site. At a charge of +2, with one unpaired electron and 55% of the atoms' spin on one N, it has 1 O at 1.34 Å, 1 Ni at 1.83 Å and 1 La at 2.72 Å, where O had 1 Ni at 1.87 Å, 1 Mg at 2.02 Å and 3 La at 2.46 to 2.74 Å (of which 2 La are now 3.00 to 3.16 Å away and 1 Mg is now 2.27 Å away), and lies 0.6 Å off the site, and one O atom has moved 0.8 Å towards the defect's site.", "At a charge of +3, HSE06 leaves a force of 1.7 eV/Å, net of any in the perfect cell, on an atom of a localised state that misses being stable by 0.49 eV, so that state might gain up to some tenths of an eV by relaxing.", "In r²SCAN another spin lay about as low at a charge of +1. The hybrid wasn't run with that spin, so such a charge may be more stable than it seems here."], "on_the_method": {"known_error": "Only two deep acceptors' levels were checked, which were 0.06 and 0.13 eV deeper than measured."}}, "run_times": {"this_property": ["Our DFT code, r²SCAN single point (10 atoms, 98 k-points): 15 s on 4 vCPUs (Intel Xeon).", "Our DFT code, HSE06 single point with band energies (10 atoms, 98 k-points, bands at 1 k-point): 42 s on 16 vCPUs (Intel Xeon).", "Our DFT code, r²SCAN single point with band energies (10 atoms, 162 k-points, bands at 4 k-points): 8 s on 4 vCPUs (Intel Xeon).", "Our DFT code, r²SCAN DFPT Γ-point phonons, permittivity and Born charges with their ground state (10 atoms, 5×5×5 k-mesh, further k-points of its own for the field's response): 14 s on 16 vCPUs (AMD EPYC).", "pydefect, finite-size charge corrections, 28 runs: 2 to 4 s each on 4 vCPUs, summing to 74 s.", "Its runs, timed or not, include those on the perfect crystal, and the semilocal search for the defect's structures."]}}